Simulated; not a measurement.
{"formula": "Ca4Al6PoO12", "space_group": "I-43m", "property": "electric field gradients and quadrupole couplings", "method": {"name": "r²SCAN", "program": "dft", "known_error": "In our tests on 74 crystals, 83 quadrupole couplings of various elements lay typically 10% from the measured ones, and within 25% four times in five, though small ones can be far off."}, "notes": ["The gradients are for atoms at rest. Vzz is the tensor's principal value of largest size. A coupling is the size of eQVzz/h, for the isotope's tabulated quadrupole moment Q (Stone, IAEA, INDC(NDS)-0833, 2021).", "Spin–orbit coupling is left out, which can move the gradients at and beside Po. In our tests it moved some heavy elements' by next to nothing, and Bi's in Bi₂Se₃ by over half.", "The remaining notes are on the crystal's structure and ground state.", "Nearly all the compounds of Po from which the hull is built are copies of like elements' compounds, so a missing competing phase is likelier than usual.", "Without spin–orbit coupling, the gap in r²SCAN of a compound of Pb, Bi or Po can be far wider than the real one, as it is in PbTe and Bi₂Te₃.", "With spin–orbit coupling a gap in r²SCAN is usually too narrow, so it needn't be nearer the real one than the gap without."], "values": {"sites": {"Ca": {"Vzz_1e21_V_per_m2": 2.69, "asymmetry": 0.0, "isotope": "43Ca", "quadrupole_coupling_size_MHz": 2.65, "highest_NQR_line_MHz": 0.568}, "Al": {"Vzz_1e21_V_per_m2": 1.14, "asymmetry": 0.0, "Vzz_axis": "along ⟨100⟩", "isotope": "27Al", "quadrupole_coupling_size_MHz": 4.03, "highest_NQR_line_MHz": 1.21}, "Po": {"Vzz_1e21_V_per_m2": 0.0}, "O": {"Vzz_1e21_V_per_m2": 2.33, "asymmetry": 0.52, "isotope": "17O", "quadrupole_coupling_size_MHz": 1.44, "highest_NQR_line_MHz": 0.412}}}, "structure": {"cell": {"a": 9.187}, "sites": [["Ca", "8c", 0.2013, 0.2013, 0.2013], ["Al", "12d", 0.25, 0.5, 0], ["Po", "2a", 0, 0, 0], ["O", "24g", 0.1513, 0.1513, 0.4399]], "relaxed_in": "r²SCAN", "starting_structure": "a guess, made by putting other elements into another crystal's structure, with its cell estimated from like compounds, by learned potentials and a fit to DFT's volumes"}, "ground_state": {"method": "r²SCAN", "program": "dft", "energy_above_hull_meV_per_atom": 0, "magnetic_order": "none"}, "notes_on_the_results": {"notes": ["Among the atoms of Al, Vzz lies along 3 different directions.", "By Löwdin's projections, Al's p orbital along the axis of Vzz holds 0.38 electrons, and the two across it 0.42 each on average. These counts move charge from anions to cations, so they compare only between sites with like neighbours, and to about 0.03 electron. In our tests an imbalance of under 0.2 electron followed the gradient poorly."]}, "run_times": {"this_property": ["r²SCAN single point with electric field gradients (23 atoms, 5×5×5 k-mesh): 23 s on 4 vCPUs (Intel Xeon).", "r²SCAN single point (23 atoms, 5×5×5 k-mesh): 37 s on 4 vCPUs (Intel Xeon).", "Together these used 4.0 vCPU-minutes."]}}